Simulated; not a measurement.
{"formula": "Li4Pt3Si", "space_group": "R32", "property": "Seebeck coefficient against doping and temperature", "of": {"carriers": "holes"}, "method": {"name": "Boltzmann equation at a constant relaxation time, on r²SCAN's bands with spin–orbit coupling", "program": "The DFT code and BoltzTraP2 26.3.1", "known_error": "In our tests on six undoped semimetals at 300 K, it had the wrong sign in four, and missed the measured coefficients by 9 to 177 μV/K. In later tests with the DFT code on ScAs and WSi₂, whose bands overlap by over 1 eV, it had the right signs, and missed their small coefficients by up to 7 μV/K. Our only test on a doped crystal whose bands overlap by over 0.1 eV in r²SCAN was Cu₃SbSe₄, which is really a semiconductor, and there it missed measured coefficients by up to 340 μV/K."}, "notes": ["Each mass is that of one parabolic band with as many holes and the same conductivity or Seebeck coefficient. Those are of the holes alone, and count the undoped crystal's own among them.", "The values without an axis are for grains of all orientations side by side.", "While one sign of carrier conducts, the coefficient depends on how the relaxation time changes with energy, and not on its length. The second set of values has scattering in proportion to the density of states, which in doped crystals missed measurements by more, nearly always falling short, and sometimes had the wrong sign. Among undoped semimetals it had the measured sign in CoSi, NbP, NbAs, TaAs and ScAs, but on r²SCAN's bands not in Fe₂VAl.", "Doping only moves the Fermi level in the static crystal's bands, which is crude at 10²¹ per cm³. Phonon drag and polarons are left out, and whether the crystal can be so doped or so heated isn't calculated."], "caution": "Some of these results are doubtful; see the notes after them.", "values": {"net_doping_per_cm3": [1e+18, 1e+19, 1e+20, 1e+21], "seebeck_coefficient_microvolt_per_K": {"300 K": [0, 0, 0, 3], "600 K": [2, 2, 2, 4], "900 K": [2, 2, 3, 3]}, "seebeck_coefficient_with_scattering_by_density_of_states_microvolt_per_K": {"300 K": [17, 17, 18, 20], "600 K": [25, 25, 25, 23], "900 K": [25, 25, 25, 23]}, "seebeck_coefficient_by_axis_microvolt_per_K": {"a": {"300 K": [0, 0, 0, 5], "600 K": [2, 2, 3, 8], "900 K": [2, 2, 2, 5]}, "c": {"300 K": [0, 0, 0, -3], "600 K": [1, 1, 1, -3], "900 K": [3, 3, 3, -1]}}, "conductivity_over_relaxation_time_1e18_per_ohm_m_s": {"300 K": [170, 170, 170, 170], "600 K": [170, 170, 170, 170], "900 K": [170, 170, 170, 170]}, "conductivity_over_relaxation_time_by_axis_1e18_per_ohm_m_s": {"a": {"300 K": [170, 170, 170, 170], "600 K": [170, 170, 170, 180], "900 K": [180, 180, 180, 180]}, "c": {"300 K": [160, 160, 160, 160], "600 K": [150, 150, 150, 150], "900 K": [150, 150, 150, 150]}}, "undoped_seebeck_coefficient_microvolt_per_K": {"300 K": 0, "600 K": 2, "900 K": 2}, "undoped_seebeck_coefficient_with_scattering_by_density_of_states_microvolt_per_K": {"300 K": 17, "600 K": 25, "900 K": 25}, "undoped_seebeck_coefficient_by_axis_microvolt_per_K": {"a": {"300 K": 0, "600 K": 2, "900 K": 2}, "c": {"300 K": 0, "600 K": 1, "900 K": 3}}, "undoped_conductivity_over_relaxation_time_1e18_per_ohm_m_s": {"300 K": 170, "600 K": 170, "900 K": 170}, "undoped_conductivity_over_relaxation_time_by_axis_1e18_per_ohm_m_s": {"a": {"300 K": 170, "600 K": 170, "900 K": 180}, "c": {"300 K": 160, "600 K": 150, "900 K": 150}}, "undoped_carriers_of_each_sign_per_cm3": {"300 K": 1.3e+21, "600 K": 1.4e+21, "900 K": 1.6e+21}, "fermi_level_below_the_valence_band_top_eV": {"300 K": [0.39, 0.39, 0.39, 0.45], "600 K": [0.39, 0.39, 0.4, 0.45], "900 K": [0.4, 0.4, 0.4, 0.46]}, "conductivity_mass_in_electron_masses": {"300 K": [0.36, 0.36, 0.36, 0.39], "600 K": [0.38, 0.38, 0.38, 0.42], "900 K": [0.42, 0.42, 0.43, 0.47]}, "seebeck_mass_in_electron_masses": {"300 K": [0.95, 0.95, 0.95, 0.94], "600 K": [0.94, 0.94, 0.94, 0.89], "900 K": [0.89, 0.89, 0.88, 0.81]}, "highest_power_factor_over_relaxation_time_1e10_W_per_m_K2_s": {"300 K": 0.12, "600 K": 0.32, "900 K": 0.16}, "doping_at_that_power_factor_per_cm3": {"300 K": 1e+21, "600 K": 1e+21, "900 K": 1e+21}, "seebeck_coefficient_at_that_power_factor_microvolt_per_K": {"300 K": 3, "600 K": 4, "900 K": 3}, "overlap_of_these_bands_eV": 0.85}, "structure": {"cell": {"a": 6.939, "c": 16.32}, "sites": [["Li", "6c", 0, 0, 0.2257], ["Li", "18f", 0.022, 0.2613, 0.9186], ["Pt", "9d", 0.6081, 0, 0], ["Pt", "9e", 0.7387, 0, 0.5], ["Si", "6c", 0, 0, 0.3979]], "relaxed_in": "r²SCAN", "starting_structure": "a calculated one from the Materials Project"}, "ground_state": {"method": "r²SCAN", "program": "dft", "energy_above_hull_meV_per_atom": 0, "magnetic_order": "none"}, "notes_on_the_results": {"notes": ["The undoped crystal's own electrons and holes change the coefficient by 10 μV/K or more up to 10²¹ per cm³ at 300 K, up to 10²¹ at 600 K and up to 10²¹ at 900 K, and the second set's often at heavier doping and lower temperature too. Those values hang on the overlap, and on giving electrons and holes the same relaxation time. HSE06 gives these bands no gap.", "The bands have an overlap of 0.85 eV, against an overlap of 0.73 eV without spin–orbit coupling. A narrow gap or an overlap can change much with the method, and these results with it.", "Within 0.3 eV of their top, the valence bands have maxima at a point near k = (0.17, 0.39, 0.86) (6 valleys, in one spin–orbit branch). Here k is in the reciprocal axes of the conventional cell. Valleys with a barrier of under 15 meV between them count as one. Where the coupling parts the spins, a valley that is named for a point may lie beside it.", "BoltzTraP2 interpolated the bands from 659 k-points that symmetry leaves distinct, and misses further points in and around the overlap by about 7 meV.", "If the real crystal has a gap, even HSE06 may leave it too narrow or closed, since the structure was relaxed without one, which can move the bonds that set it.", "The undoped values hang on the overlap, and the coefficient above all on the assumption that electrons and holes have the same relaxation time.", "The highest power factor is sought among the dopings of 10¹⁷ to 10²¹ per cm³ that give the coefficient the carriers' own sign, and leave the Fermi level within 0.5 eV of the overlap. At 300, 600 and 900 K it is still rising at one of those limits. At 300, 600 and 900 K its coefficient is under 100 μV/K in size, so the carriers' own conduction of heat would leave a poor thermoelectric."]}, "run_times": {"this_property": ["r²SCAN+SOC single point with band energies, 4 runs (16 atoms, 6×6×6 k-mesh): from 34 s (bands at 31 k-points) to 1.7 min (bands at 270 k-points) on 16 vCPUs (AMD EPYC), summing to 5.2 min.", "BoltzTraP2, band interpolation and Boltzmann transport (16 atoms, 20 bands, 659 irreducible k-points): 77 s on 4 vCPUs (AMD EPYC).", "BoltzTraP2, band interpolation and search for valleys (16 atoms, 20 bands, 659 irreducible k-points): 44 s on 4 vCPUs (AMD EPYC).", "Together these used 92 vCPU-minutes."]}}